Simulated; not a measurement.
{"formula": "AlO(OH)", "space_group": "Cmc2_1", "property": "Pockels effect", "method": {"name": "r²SCAN perturbation theory for χ⁽²⁾, the Raman tensors and the Born charges, and r²SCAN+rVV10 finite displacements for the vibrations at Γ, in a clamped cell at 0 K and at low optical frequency", "program": "The DFT code, with our own scripts for combining those by Veithen, Gonze and Ghosez's formula", "known_error": "In our tests on ten bulk crystals with gaps over 1.5 eV in r²SCAN, a main entry was typically 16% from the measured one and 0.6 to 1.3 times it, but three or four times off against films of AlN and GaN, and other entries were rougher."}, "notes": ["r is in Voigt's notation, with x, y and z along a, b and c. Symmetry gives the entries that aren't listed, and all change sign in the inverted crystal.", "Each largest value is over all polarisations of the light and directions of the field. The field's sense, which isn't given, is the one that makes r positive, and its parts' signs follow that.", "A field E changes the refractive index n by −n³rE/2.", "The groups that contain hydrogen are held in one orientation here. In a real crystal such groups often turn or are disordered, which can average their share of the effect away.", "The remaining notes are on the crystal's structure and ground state.", "A real form can lie above another if it is made at high pressure or temperature. DFT can also misrank two forms, as r²SCAN puts rutile above anatase, and hcp Co above bcc.", "The gap in r²SCAN+rVV10 is typically 20 to 30% too narrow, by our tests."], "structure": {"cell": {"a": 2.86, "b": 11.986, "c": 3.696}, "sites": [["Al", "4a", 0, 0.1811, 0], ["O", "4a", 0, 0.2089, 0.5005], ["O", "4a", 0, 0.4214, 0.496], ["H", "4a", 0, 0.479, 0.6886]], "relaxed_in": "r²SCAN+rVV10", "starting_structure": "a measured one from the Crystallography Open Database"}, "values": {"largest_r_pm_per_V": 2.5, "largest_n3r_pm_per_V": 11.5, "largest_n3r_over_the_permittivity_along_the_field_pm_per_V": 1.64, "of_the_largest_r": {"light_polarised": "at θ = 47° from z and φ = 90° from x", "field": "at θ = 55° from z and φ = 90° from x", "electrons_part_pm_per_V": 0.6, "ions_part_pm_per_V": 1.9, "clamped_permittivity_along_the_field": 7.04, "vibrations_that_give_most": [{"frequency_cm-1": 359, "part_pm_per_V": 0.46, "kinetic_energy": "61% on O and 38% on Al"}, {"frequency_cm-1": 623, "part_pm_per_V": 0.32, "kinetic_energy": "60% on O and 38% on Al"}, {"frequency_cm-1": 3302, "part_pm_per_V": 0.3, "kinetic_energy": "95% on H"}]}, "r_pm_per_V": {"r42": -2.06, "r23": -1.6, "r33": -1.22, "r13": -0.34, "r51": 0.1}, "electrons_parts_pm_per_V": {"r42": -0.46, "r23": -0.47, "r33": -0.28, "r13": 0.06, "r51": 0.05}, "ions_parts_pm_per_V": {"r42": -1.6, "r23": -1.13, "r33": -0.94, "r13": -0.4, "r51": 0.05}, "refractive_indices_for_light_polarised": {"along a": 1.641, "along b": 1.659, "along c": 1.668}}, "measured": ["Measured: refractive index 1.661 (at 589 nm, greatest principal value, optical mineralogy).", "Measured: refractive index 1.646 (at 589 nm, least principal value, optical mineralogy).", "Measured: refractive index 1.652 (at 589 nm, middle principal value, optical mineralogy)."], "ground_state": {"method": "r²SCAN+rVV10", "program": "dft", "energy_above_hull_meV_per_atom": 14, "magnetic_order": "none"}, "notes_on_the_results": {"notes": ["The electrons' response keeps r²SCAN's own gap, which is about 6.2 eV on its k-mesh, though a mesh can miss the band edges. The cell is clamped, as above its acoustic resonances, so the part that a piezoelectric strain adds is left out.", "The product n³r is largest for about the same light and field as r.", "The ratio of n³r to the clamped permittivity along the field is largest for about the same light and field as r.", "The remaining notes are on the crystal's structure and ground state.", "The crystal lies 14 meV per atom above another structure of this formula, a measured one (COD 9005758) in space group Pnma."]}, "run_times": {"this_property": ["r²SCAN DFPT Raman tensors and χ⁽²⁾ with their ground state (8 atoms, 180 k-points, 384-point k-mesh for the density and further k-points of its own for the field's response): 14 s on 16 vCPUs (AMD EPYC).", "r²SCAN+rVV10 finite-difference Γ-point phonons with their ground state (8 atoms, 162 k-points): 13 s on 16 vCPUs (AMD EPYC).", "r²SCAN DFPT permittivity and Born charges with their ground state (8 atoms, 162 k-points, further k-points of its own for the field's response): 9 s on 4 vCPUs (AMD EPYC).", "Together these used 7.8 vCPU-minutes."]}}